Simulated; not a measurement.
{"property": "hyperfine couplings of a paramagnetic defect, as ESR and ENDOR would see them", "host": "wurtzite AlN", "formula": "AlN", "defect": "P on a site of N", "symbol": "P_N", "charge": 1, "spin_S": "1/2", "method": "Every coupling is calculated by DFT, and not measured, in the plane-wave PAW program VASP 6.6.1 (a patched build), with the tensors as in Szász, Hornos, Marsman and Gali (Phys. Rev. B 88, 075202). Each is under its method's name: the screened hybrid HSE06; DD-PBE0, an unscreened hybrid with a share of 1/ε∞ = 0.236 of exact exchange (with ε∞ from r²SCAN in our DFT code); the meta-GGA r²SCAN; or the GGA PBEsol. With less exact exchange a trapped carrier tends to spread further. The cell has 160 sites, on r²SCAN's lattice from our DFT code, with the Γ point alone, a cutoff of 400 eV and the PAW files Al_GW, N and P_GW. The starting structure and the spin came from an earlier search over sites, shapes and spins, in r²SCAN and HSE06 in our DFT code. HSE06 relaxed it at that spin, aiming at forces under 0.05 eV/Å. Each method was then made self-consistent at that one structure and spin, from HSE06's orbitals. To show the one k-point's error, which is probably smaller in the hybrids, PBEsol was also run on a 2×2×2 Monkhorst–Pack mesh. The contact term includes VASP's perturbative term for the core's polarisation at N, which VASP finds with a GGA's potential in every method. It leaves out the frozen core's polarisation at Al and P. The calculation is scalar-relativistic, with no spin–orbit coupling, and so has no g shift and no orbital term. It has no vibrations either. Nuclear spins, moments and abundances are from EasySpin's table, after Stone (IAEA INDC(NDS)-0658 and 0650).", "lab_check": "For nuclei other than transition-metal guests' own, the method passed its check against 73 measured couplings of 45 centres: HSE06's median error in a coupling's size was 7%, with 65 within 30%. DD-PBE0's was 7%, r²SCAN's 10% and PBEsol's 19%. HSE06's median error in 16 measured quadrupole couplings' sizes was 8%, and 58 of 71 centres had the point group of their source's model. Signs weren't checked, and many of the measured values were read from abstracts or from others' tables. Another 8 measured centres have no finished calculation.", "known_error": "In tests in HSE06 on a few centres, the largest coupling of the atom with the most spin changed by up to 7% in a cell twice as large (5 centres, in SiC, AlN, Si₃N₄ and HfO₂), by up to 3% with a higher cutoff and finer grids (9 centres), and by under 1% when relaxed further (10). In the first two of those tests, weaker couplings changed by up to 11% and 6%. All of those were at the Γ point. For five more centres in smaller cells of InGaZnO₄, In₂O₃ and ZnO, three of them at a mean-value point, the higher cutoff and finer grids changed none by over 4%. In narrower gaps the spin reaches further, and the errors are larger: for Se⁺ in Si, in PBEsol, 512 sites on a mesh changed the nearest Si's coupling by about 20%, and a weaker one by over a factor of two. Each PAW file was tested on a few small radicals or free ions, against all-electron X2C in PySCF in the same functional, with the coupling's operator by our own code. Each isotope below has VASP's error in a for the worst test with s-like spin, and for the worst with pure p or d spin, whose a comes from polarisation alone, where there was such a test. Those errors are percentages of the all-electron HSE06 value, and a positive one lies on the side away from zero. With p or d spin, much of r²SCAN's and PBEsol's difference from HSE06 in a is this error in the core's treatment, so b and the atoms' spins compare the functionals more fairly. The field gradients weren't tested in that way. Quadrupole couplings of B, Zn, Ga, Ge and In may be somewhat off. Searching 47 defects again, with three times the random moves, found a state that was over 0.1 eV lower at 5 of their 154 stable charges (3%), all in oxides.", "definitions": "Couplings are for H = S·A·I, with the state's whole spin S, and include the sign of the isotope's magnetic moment. The isotropic part a is the contact term. The axial part b is half of the dipolar principal value of largest size, so an axial tensor has a + 2b along its axis and a − b across it. At g = 2, 28.0 MHz splits a line by 1 mT. Vzz is the electric field gradient's principal value of largest size, and η is |Vxx − Vyy|/|Vzz|. In the methods other than HSE06, b and Vzz are from the principal values whose axes lie nearest to HSE06's. An atom's spin is the net spin, in electrons, of all the space that is nearer to it than to any other atom, so a vacancy's is shared among its neighbours. The parts by angular momentum are those within its PAW sphere, which misses much of a diffuse orbital and can take in some of a neighbour's. Places are in Å from the defect's middle. They and the axes are in the Cartesian frame of the primitive cell below. A small v is a vacancy.", "notes": ["The quadrupole coupling of Al may be somewhat too small, through its PAW file."], "structure_in_HSE06": {"in_words": "One P lies on a 4-fold site of N, with 4 Al at 2.22 to 2.42 Å.", "atoms_as_element_x_y_z_spin": ["P 0.00 0.00 0.00 0.52", "Al -1.81 1.06 0.71 0.01", "Al 1.82 1.06 0.71 0.01", "Al 0.00 -2.10 0.70 0.01", "Al 0.00 0.00 -2.42 0.07"]}, "spin_on_all_atoms_by_element": {"HSE06": {"Al": 0.13, "N": 0.36, "P": 0.52}, "DD-PBE0": {"Al": 0.13, "N": 0.36, "P": 0.51}, "r²SCAN": {"Al": 0.12, "N": 0.4, "P": 0.48}, "PBEsol": {"Al": 0.13, "N": 0.43, "P": 0.43}, "PBEsol on the mesh": {"Al": 0.13, "N": 0.43, "P": 0.44}}, "isotopes": {"³¹P": {"I": "1/2", "γ/2π_MHz/T": 17.251, "natural_abundance_percent": 100.0, "tests_on_radicals": {"with s-like spin": {"all_electron_a_in_HSE06_MHz": 1159, "VASP's_error_percent": {"HSE06": 2, "r²SCAN": -4, "PBEsol": 3}}, "with pure p spin": {"all_electron_a_in_HSE06_MHz": 131, "VASP's_error_percent": {"HSE06": 14, "r²SCAN": -21, "PBEsol": 31}}, "VASP's_error_in_b_in_HSE06_percent": -1}}, "²⁷Al": {"I": "5/2", "γ/2π_MHz/T": 11.103, "Q_barn": 0.1466, "natural_abundance_percent": 100.0, "tests_on_radicals": {"with s-like spin": {"all_electron_a_in_HSE06_MHz": 640, "VASP's_error_percent": {"HSE06": -1, "r²SCAN": -5, "PBEsol": 0}}, "with pure p spin": {"all_electron_a_in_HSE06_MHz": -118, "VASP's_error_percent": {"HSE06": 4, "r²SCAN": 11, "PBEsol": -4}}, "VASP's_error_in_b_in_HSE06_percent": 0}}, "¹⁴N": {"I": "1", "γ/2π_MHz/T": 3.078, "Q_barn": 0.02044, "natural_abundance_percent": 99.632, "tests_on_radicals": {"with s-like spin": {"all_electron_a_in_HSE06_MHz": 127, "VASP's_error_percent": {"HSE06": 2, "r²SCAN": 13, "PBEsol": 5}}, "with pure p spin": {"all_electron_a_in_HSE06_MHz": 26.2, "VASP's_error_percent": {"HSE06": 6, "r²SCAN": 67, "PBEsol": 22}}, "VASP's_error_in_b_in_HSE06_percent": 3}}}, "about_the_shells": "No symmetry was imposed on the runs. The approximate point group has those of the crystal's operations that keep the nearby atoms within 0.07 Å (0.2 Å in a flexible network, if its bonds match), and the main spins and their couplings within 15%, in HSE06 or on a mesh if one was run. Spins and tensors are averaged over it, since the supercell and its k-point often have less symmetry than the defect. Where they split like nuclei by more than that, the group found is too low. A shell is the nuclei of one element that lie about as far from the defect's middle and whose principal values match within about 5% of the largest, by symmetry or by chance. Its values are their mean, and its place, neighbours and axis are those of one of them. Only the defect's own atoms, those with the most spin and the most strongly coupled are given, and none that lies nearly as close to the defect's image in the next cell. The values are for one frozen structure, whose spin can be gathered on fewer atoms than ESR finds. A real centre that hops or tunnels between like distortions shows their average, and one on another of the host's sites may differ.", "approximate_point_group": "C3v", "shells": [{"nucleus": "³¹P", "count": 1, "role": "the defect's own and the one with the most spin in HSE06", "place_Å": "0.00 0.00 0.00", "neighbours": "4 Al at 2.22 to 2.42 Å", "spin_on_each_atom": {"HSE06": 0.516, "DD-PBE0": 0.514, "r²SCAN": 0.485, "PBEsol": 0.433, "PBEsol on the mesh": 0.437}, "spin_in_its_sphere_in_HSE06": {"s": 0.007, "p": 0.315, "d": 0.002}, "isotropic_a_MHz": {"r²SCAN": 86.3, "PBEsol": 77.2, "PBEsol on the mesh": 74.7}, "axial_b_MHz": {"HSE06": 208, "DD-PBE0": 208, "r²SCAN": 195, "PBEsol": 176, "PBEsol on the mesh": 178}, "principal_values_in_HSE06_MHz": [458, -167, -167], "axis_of_b_in_HSE06": "0.00 0.00 1.00"}, {"nucleus": "²⁷Al", "count": 1, "place_Å": "0.00 0.00 -2.42", "from_the_nearest_atom_with_the_most_spin_Å": 2.42, "neighbours": "3 N at 1.85 Å and 1 P at 2.42 Å", "spin_on_each_atom": {"HSE06": 0.075, "DD-PBE0": 0.075, "r²SCAN": 0.069, "PBEsol": 0.065, "PBEsol on the mesh": 0.066}, "spin_in_its_sphere_in_HSE06": {"s": -0.003, "p": 0.016, "d": 0.017}, "isotropic_a_MHz": {"HSE06": -36.6, "DD-PBE0": -36.2, "r²SCAN": -28.4, "PBEsol": -14.3, "PBEsol on the mesh": -14.5}, "axial_b_MHz": {"HSE06": 9.34, "DD-PBE0": 9.3, "r²SCAN": 8.49, "PBEsol": 7.63, "PBEsol on the mesh": 7.73}, "principal_values_in_HSE06_MHz": [-46.0, -46.0, -17.9], "axis_of_b_in_HSE06": "0.00 0.00 1.00", "quadrupole_coupling_eQVzz/h_MHz": {"HSE06": 20.1, "DD-PBE0": 20.0, "r²SCAN": 18.8, "PBEsol": 18.2, "PBEsol on the mesh": 18.3}, "η_in_HSE06": 0.0}, {"nucleus": "²⁷Al", "count": 3, "place_Å": "1.82 1.06 0.71", "from_the_nearest_atom_with_the_most_spin_Å": 2.22, "neighbours": "3 N at 1.85 to 1.88 Å and 1 P at 2.22 Å", "spin_on_each_atom": {"HSE06": 0.009, "DD-PBE0": 0.009, "r²SCAN": 0.007, "PBEsol": 0.01, "PBEsol on the mesh": 0.01}, "spin_in_its_sphere_in_HSE06": {"s": -0.001, "d": 0.003}, "isotropic_a_MHz": {"HSE06": -12.3, "DD-PBE0": -12.2, "r²SCAN": -12.8, "PBEsol": -9.24, "PBEsol on the mesh": -9.77}, "axial_b_MHz": {"HSE06": 1.56, "DD-PBE0": 1.56, "r²SCAN": 1.27, "PBEsol": 1.35, "PBEsol on the mesh": 1.38}, "principal_values_in_HSE06_MHz": [-14.0, -13.7, -9.15], "axis_of_b_in_HSE06": "0.84 0.49 0.24", "quadrupole_coupling_eQVzz/h_MHz": {"HSE06": 6.34, "DD-PBE0": 6.33, "r²SCAN": 5.65, "PBEsol": 5.59, "PBEsol on the mesh": 5.6}, "η_in_HSE06": 0.64}, {"nucleus": "¹⁴N", "count": 3, "place_Å": "-1.59 0.93 -2.51", "from_the_nearest_atom_with_the_most_spin_Å": 3.11, "neighbours": "4 Al at 1.85 to 1.91 Å", "spin_on_each_atom": {"HSE06": 0.066, "DD-PBE0": 0.066, "r²SCAN": 0.07, "PBEsol": 0.07, "PBEsol on the mesh": 0.07}, "spin_in_its_sphere_in_HSE06": {"s": 0.003, "p": 0.047}, "isotropic_a_MHz": {"HSE06": 6.76, "DD-PBE0": 6.66, "r²SCAN": 8.22, "PBEsol": 4.94, "PBEsol on the mesh": 4.78}, "core's_part_of_a_in_HSE06_MHz": -3.45, "axial_b_MHz": {"HSE06": 3.58, "DD-PBE0": 3.59, "r²SCAN": 3.81, "PBEsol": 3.62, "PBEsol on the mesh": 3.58}, "principal_values_in_HSE06_MHz": [13.9, 3.2, 3.15], "axis_of_b_in_HSE06": "0.52 -0.30 0.80", "quadrupole_coupling_eQVzz/h_MHz": {"HSE06": -0.23, "DD-PBE0": -0.23, "r²SCAN": -0.23, "PBEsol": -0.23, "PBEsol on the mesh": -0.21}, "η_in_HSE06": 0.77}, {"nucleus": "¹⁴N", "count": 3, "place_Å": "1.58 0.92 2.56", "from_the_nearest_atom_with_the_most_spin_Å": 3.15, "neighbours": "4 Al at 1.88 to 1.91 Å", "spin_on_each_atom": {"HSE06": 0.044, "DD-PBE0": 0.044, "r²SCAN": 0.048, "PBEsol": 0.049, "PBEsol on the mesh": 0.049}, "spin_in_its_sphere_in_HSE06": {"s": 0.002, "p": 0.031}, "isotropic_a_MHz": {"HSE06": 4.21, "DD-PBE0": 4.14, "r²SCAN": 5.17, "PBEsol": 2.95, "PBEsol on the mesh": 2.99}, "core's_part_of_a_in_HSE06_MHz": -2.3, "axial_b_MHz": {"HSE06": 2.4, "DD-PBE0": 2.4, "r²SCAN": 2.62, "PBEsol": 2.53, "PBEsol on the mesh": 2.53}, "principal_values_in_HSE06_MHz": [9.01, 1.83, 1.78], "axis_of_b_in_HSE06": "0.49 0.28 0.82", "quadrupole_coupling_eQVzz/h_MHz": {"HSE06": 0.21, "DD-PBE0": 0.21, "r²SCAN": 0.2, "PBEsol": 0.19, "PBEsol on the mesh": 0.19}, "η_in_HSE06": 0.75}, {"nucleus": "²⁷Al", "count": 1, "place_Å": "0.00 0.00 3.10", "from_the_nearest_atom_with_the_most_spin_Å": 3.1, "neighbours": "4 N at 1.90 to 1.91 Å", "spin_on_each_atom": {"HSE06": 0.002, "DD-PBE0": 0.002, "r²SCAN": 0.001, "PBEsol": 0.003, "PBEsol on the mesh": 0.003}, "spin_in_its_sphere_in_HSE06": {"s": 0.001, "p": -0.002}, "isotropic_a_MHz": {"HSE06": 6.24, "DD-PBE0": 6.42, "r²SCAN": 6.6, "PBEsol": 9.67, "PBEsol on the mesh": 9.82}, "axial_b_MHz": {"HSE06": 0.21, "DD-PBE0": 0.21, "r²SCAN": 0.18, "PBEsol": 0.31, "PBEsol on the mesh": 0.32}, "principal_values_in_HSE06_MHz": [6.66, 6.03, 6.03], "axis_of_b_in_HSE06": "0.00 0.00 1.00", "quadrupole_coupling_eQVzz/h_MHz": {"HSE06": 1.1, "DD-PBE0": 1.1, "r²SCAN": 1.18, "PBEsol": 1.17, "PBEsol on the mesh": 1.15}, "η_in_HSE06": 0.0}, {"nucleus": "²⁷Al", "count": 3, "place_Å": "-1.61 0.94 -4.42", "from_the_nearest_atom_with_the_most_spin_Å": 4.79, "neighbours": "4 N at 1.86 to 1.92 Å", "spin_on_each_atom": {"HSE06": 0.005, "DD-PBE0": 0.005, "r²SCAN": 0.006, "PBEsol": 0.006, "PBEsol on the mesh": 0.006}, "spin_in_its_sphere_in_HSE06": {"p": 0.003, "d": 0.001}, "isotropic_a_MHz": {"HSE06": 3.76, "DD-PBE0": 3.96, "r²SCAN": 4.51, "PBEsol": 4.37, "PBEsol on the mesh": 5.08}, "axial_b_MHz": {"HSE06": 1.43, "DD-PBE0": 1.44, "r²SCAN": 1.55, "PBEsol": 1.64, "PBEsol on the mesh": 1.62}, "principal_values_in_HSE06_MHz": [6.61, 2.45, 2.21], "axis_of_b_in_HSE06": "-0.04 0.02 1.00", "quadrupole_coupling_eQVzz/h_MHz": {"HSE06": 5.39, "DD-PBE0": 5.39, "r²SCAN": 5.21, "PBEsol": 5.15, "PBEsol on the mesh": 5.12}, "η_in_HSE06": 0.98}, {"nucleus": "²⁷Al", "count": 6, "place_Å": "-3.12 0.00 -1.86", "from_the_nearest_atom_with_the_most_spin_Å": 3.63, "neighbours": "4 N at 1.88 to 1.90 Å", "spin_on_each_atom": {"HSE06": -0.001, "DD-PBE0": -0.001, "r²SCAN": -0.001, "PBEsol": 0.0, "PBEsol on the mesh": 0.0}, "isotropic_a_MHz": {"HSE06": -1.89, "DD-PBE0": -1.88, "r²SCAN": -2.2, "PBEsol": -1.89, "PBEsol on the mesh": -1.91}, "axial_b_MHz": {"HSE06": 0.3, "DD-PBE0": 0.3, "r²SCAN": 0.29, "PBEsol": 0.27, "PBEsol on the mesh": 0.29}, "principal_values_in_HSE06_MHz": [-2.24, -2.14, -1.3], "axis_of_b_in_HSE06": "0.93 0.02 0.36", "quadrupole_coupling_eQVzz/h_MHz": {"HSE06": -2.04, "DD-PBE0": -2.04, "r²SCAN": -1.96, "PBEsol": -1.93, "PBEsol on the mesh": -1.92}, "η_in_HSE06": 0.41}], "agreement_between_methods": {"about": "Each is against HSE06. The overlap is 1 − Σ|s − s′|/Σ(|s| + |s′|) over all atoms, and is 1 where their spins are the same. The counts and the mean are over the shells above that have a principal value of 5 MHz or more in HSE06, and the mean is of the changes' sizes, in the principal value whose axis lies nearest to that of HSE06's largest. DD-PBE0 has nearly HSE06's share of exact exchange in this host, so their agreement is little test.", "DD-PBE0": {"overlap_of_the_atoms'_spins": 1.0, "shells_with_the_same_sign_of_a": "7 of 7", "same_strongest_shell": true, "mean_change_in_the_largest_principal_value_percent": 2}, "r²SCAN": {"overlap_of_the_atoms'_spins": 0.96, "shells_with_the_same_sign_of_a": "7 of 7", "same_strongest_shell": true, "mean_change_in_the_largest_principal_value_percent": 11}, "PBEsol": {"overlap_of_the_atoms'_spins": 0.91, "shells_with_the_same_sign_of_a": "7 of 7", "same_strongest_shell": true, "mean_change_in_the_largest_principal_value_percent": 26}}, "host_crystal": {"space_group": "P6_3mc", "primitive_cell_Å": ["3.1071 0.0000 0.0000", "-1.5536 2.6908 0.0000", "0.0000 0.0000 4.9789"], "supercell_matrix": [[-4, 0, 0], [1, -2, 2], [2, 5, 0]], "nearest_image_Å": 12.4}, "run_times": ["a rough start in PBEsol or PBEsol+U, an HSE06 relaxation, and the couplings in HSE06 and then in the three other methods, and in PBEsol on a mesh, in VASP (160 atoms): 2,192 s on 16 vCPUs (AMD EPYC)."]}